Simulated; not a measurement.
{"formula": "ScNiAuIn", "space_group": "F-43m", "property": "Mössbauer parameters", "of": {"nucleus": "197Au"}, "method": {"name": "r²SCAN", "program": "dft", "known_error": "In our tests on ten salts, and no alloy, its splittings missed the measured ones by 0.4 mm/s on average, and by as much where they were small."}, "notes": ["The parameters are for atoms at rest. They are calculated with harder PAW data than usual. Velocities are for the γ ray of 77.3 keV.", "The line was fitted to shifts from −1.47 to +2.45 mm/s, so one outside that range may be further off.", "The values leave out spin–orbit coupling."], "structure": {"cell": {"a": 6.503}, "sites": [["Sc", "4a", 0, 0, 0], ["Ni", "4c", 0.25, 0.25, 0.25], ["Au", "4d", 0.75, 0.75, 0.75], ["In", "4b", 0.5, 0.5, 0.5]], "relaxed_in": "r²SCAN", "starting_structure": "a calculated one from the Alexandria database"}, "values": {"sites": {"Au": {"isomer_shift_mm_per_s": null, "quadrupole_splitting_mm_per_s": 0}}}, "ground_state": {"method": "r²SCAN", "program": "dft", "energy_above_hull_meV_per_atom": 101, "magnetic_order": "none"}, "notes_on_the_results": {"notes": ["At Au the isomer shift comes out as +4.22 mm/s.", "By Löwdin's projections, Au's d orbitals hold 9.59 electrons. These counts move charge from anions to cations, so they compare only between sites with like neighbours, and to about 0.03 electron.", "The isomer shift is against a source in Pt, from the density at the nucleus by a straight line that is fitted to the measured shifts of 12 sites. It misses those by nearly a fifth of their range, so the shift isn't given as a value."]}, "run_times": {"this_property": ["r²SCAN single point with electric field gradients, 2 runs (4 atoms, 800 eV cutoff): 48 s (18×18×18 k-mesh) and 2.0 min (24×24×24 k-mesh) on 4 vCPUs.", "r²SCAN single point (4 atoms, 15×15×15 k-mesh): 13 s on 4 vCPUs (AMD EPYC).", "Together these used 12 vCPU-minutes."]}}